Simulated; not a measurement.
{"series": "Core levels after a step on amorphous Ta₂O₅ with 4.7 OH per nm²: AlEt₃ monomer loses one Et after another, the first as it arrives from the gas", "what_changes": "the number of ligands already lost", "about": "These values are gathered from the members' own records, and the series may have further members that aren't given here. A pair of members is compared in the methods that have both. The methods disagree on it if two put it in opposite orders, each by more than any stated margin, and it's otherwise too close to tell if one is within that margin. Signs are counted likewise. A percentage is null where the mean size is within the margin. Agreement between methods doesn't show that they're right.", "quantities": [{"quantity": "Al 2p3/2 binding energy from the clean face's vacuum level, in eV", "methods_and_checks": ["Plane-wave PAW DFT in VASP 6.6.1, as the difference of total energies with and without a core hole, corrected on a surface for the hole's periodic images. Each functional takes the same structure, which r²SCAN+rVV10 in our DFT code relaxed, mostly from a learned potential's proposal. Each element's binding energies are tied to one measured line, so the functionals' agreement on their size shows little, and it's their changes between members that test them. The runs have a frozen core, and on our test molecules r²SCAN's 2p shifts of Al, Si, P and S were on average 6 to 7% larger than all-electron PySCF's, by up to 0.6 eV, and some metals' were off by as large a share or more. A small shift whose initial- and final-state parts nearly cancel can be off by a larger one. A member with unlike atoms of an element gives the sort that its note names. Unless the quantity names an element, that atom can be of another element from one member to the next, as the one that binds comes first. Outside metals each face has its own zero, its vacuum level, so a change of binding energy between faces includes that of their potentials, and spectra wouldn't show it as it stands. Members can differ in their site and coverage, and their own records have the known errors."], "members": [{"member": "0", "note": "2p3/2 of Al in C4H10Al, bonded to 2 C, and to 2 O of the surface; its sort is unchecked against measurements", "r²SCAN": 77.03, "HSE06": 76.99, "PBEsol": 76.93}, {"member": "1", "note": "2p3/2 of Al in C2H5Al, bonded to C, and to 3 O of the surface; its sort is unchecked against measurements", "r²SCAN": 78.4, "HSE06": 78.39, "PBEsol": 78.23}], "agreement": {"margin": 0.1, "all methods": {"on_each_member's_sign": {"agree": 2, "disagree": 0}, "on_each_pair's_order": {"agree": 1, "disagree": 0}}, "HSE06 against r²SCAN": {"on_each_member's_sign": {"agree": 2, "disagree": 0}, "on_each_pair's_order": {"agree": 1, "disagree": 0}, "mean_difference": -0.025, "mean_absolute_difference_as_percent_of_the_mean_size": 0.0, "mean_absolute_difference_in_changes_between_members_as_percent_of_their_mean_size": 2.2}, "PBEsol against r²SCAN": {"on_each_member's_sign": {"agree": 2, "disagree": 0}, "on_each_pair's_order": {"agree": 1, "disagree": 0}, "mean_difference": -0.135, "mean_absolute_difference_as_percent_of_the_mean_size": 0.2, "mean_absolute_difference_in_changes_between_members_as_percent_of_their_mean_size": 5.1}}}, {"quantity": "C 1s binding energy from the clean face's vacuum level, in eV", "methods_and_checks": ["Plane-wave PAW DFT in VASP 6.6.1, as the difference of total energies with and without a core hole, corrected on a surface for the hole's periodic images. Each functional takes the same structure, which r²SCAN+rVV10 in our DFT code relaxed, mostly from a learned potential's proposal. Each element's binding energies are tied to one measured line, so the functionals' agreement on their size shows little, and it's their changes between members that test them. The runs have a frozen core, and on our test molecules r²SCAN's 2p shifts of Al, Si, P and S were on average 6 to 7% larger than all-electron PySCF's, by up to 0.6 eV, and some metals' were off by as large a share or more. A small shift whose initial- and final-state parts nearly cancel can be off by a larger one. A member with unlike atoms of an element gives the sort that its note names. Unless the quantity names an element, that atom can be of another element from one member to the next, as the one that binds comes first. Outside metals each face has its own zero, its vacuum level, so a change of binding energy between faces includes that of their potentials, and spectra wouldn't show it as it stands. Members can differ in their site and coverage, and their own records have the known errors."], "members": [{"member": "0", "note": "1s of C in C4H10Al, bonded to 2 H, C and Al; its sort is unchecked against measurements", "r²SCAN": 287.46, "HSE06": 287.52, "PBEsol": 287.58}, {"member": "1", "note": "1s of C in C2H5Al, bonded to 2 H, C and Al; its sort is unchecked against measurements", "r²SCAN": 288.17, "HSE06": 288.24, "PBEsol": 288.28}], "agreement": {"margin": 0.1, "all methods": {"on_each_member's_sign": {"agree": 2, "disagree": 0}, "on_each_pair's_order": {"agree": 1, "disagree": 0}}, "HSE06 against r²SCAN": {"on_each_member's_sign": {"agree": 2, "disagree": 0}, "on_each_pair's_order": {"agree": 1, "disagree": 0}, "mean_difference": 0.065, "mean_absolute_difference_as_percent_of_the_mean_size": 0.0, "mean_absolute_difference_in_changes_between_members_as_percent_of_their_mean_size": 1.4}, "PBEsol against r²SCAN": {"on_each_member's_sign": {"agree": 2, "disagree": 0}, "on_each_pair's_order": {"agree": 1, "disagree": 0}, "mean_difference": 0.115, "mean_absolute_difference_as_percent_of_the_mean_size": 0.0, "mean_absolute_difference_in_changes_between_members_as_percent_of_their_mean_size": 1.4}}}, {"quantity": "shift from the substrate's own line, of a surface atom that the species has changed, in eV", "methods_and_checks": ["Plane-wave PAW DFT in VASP 6.6.1, as the difference of total energies with and without a core hole, corrected on a surface for the hole's periodic images. Each functional takes the same structure, which r²SCAN+rVV10 in our DFT code relaxed, mostly from a learned potential's proposal. Each element's binding energies are tied to one measured line, so the functionals' agreement on their size shows little, and it's their changes between members that test them. The runs have a frozen core, and on our test molecules r²SCAN's 2p shifts of Al, Si, P and S were on average 6 to 7% larger than all-electron PySCF's, by up to 0.6 eV, and some metals' were off by as large a share or more. A small shift whose initial- and final-state parts nearly cancel can be off by a larger one. A member with unlike atoms of an element gives the sort that its note names. Unless the quantity names an element, that atom can be of another element from one member to the next, as the one that binds comes first. Outside metals each face has its own zero, its vacuum level, so a change of binding energy between faces includes that of their potentials, and spectra wouldn't show it as it stands. Members can differ in their site and coverage, and their own records have the known errors."], "members": [{"member": "0", "note": "1s of surface O bonded to Ta, and to Al of the species; its sort is unchecked against measurements", "r²SCAN": -0.6, "HSE06": -0.7, "PBEsol": -0.62}, {"member": "1", "note": "1s of surface O bonded to Ta, and to Al of the species; its sort is unchecked against measurements", "r²SCAN": -0.58, "HSE06": -0.66, "PBEsol": -0.59}], "agreement": {"margin": 0.1, "all methods": {"on_each_member's_sign": {"agree": 2, "disagree": 0}, "on_each_pair's_order": {"agree": 0, "disagree": 0, "too_close_to_tell": 1}}, "HSE06 against r²SCAN": {"on_each_member's_sign": {"agree": 2, "disagree": 0}, "on_each_pair's_order": {"agree": 0, "disagree": 0, "too_close_to_tell": 1}, "mean_difference": -0.09, "mean_absolute_difference_as_percent_of_the_mean_size": 15.3, "mean_absolute_difference_in_changes_between_members_as_percent_of_their_mean_size": null}, "PBEsol against r²SCAN": {"on_each_member's_sign": {"agree": 2, "disagree": 0}, "on_each_pair's_order": {"agree": 0, "disagree": 0, "too_close_to_tell": 1}, "mean_difference": -0.015, "mean_absolute_difference_as_percent_of_the_mean_size": 2.5, "mean_absolute_difference_in_changes_between_members_as_percent_of_their_mean_size": null}}}]}